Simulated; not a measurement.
{"formula": "GaPO3Se", "space_group": "P1", "property": "dielectric response", "method": {"name": "r²SCAN perturbation theory, at 0 K", "program": "dft", "known_error": "In our tests against measurements, in r²SCAN, electronic permittivities of main-group and closed-shell compounds were typically 4% too high (65 crystals), and static ones under 20 were 4% off (85, mostly measured at room temperature)."}, "notes": ["The indices and the reflectance, at normal incidence, hold well below the gap and above the vibrations, and the polarisability is by Clausius and Mossotti's relation. A single permittivity is a mean over directions, and the single index and the reflectance follow from the mean electronic permittivity. The principal indices are listed lowest first, and the birefringence is their spread.", "Tensors have x along a and y in the plane of a and b, and a Born tensor is that of the atom at its site's listed position, with a row for each direction of the field. An element's sites are numbered in the structure's order.", "The listed frequencies are harmonic, at Γ and transverse, with each degenerate set given once. Stability away from Γ wasn't calculated.", "The static permittivity is for a cell that keeps its shape, so it leaves out any part from a piezoelectric strain.", "The remaining notes are on the crystal's structure and ground state.", "The gap in r²SCAN is typically 20 to 30% too narrow, by our tests."], "values": {"static_permittivity": 5.72, "electronic_permittivity": 3.21, "ionic_permittivity": 2.51, "refractive_index": 1.79, "principal_refractive_indices": [1.668, 1.74, 1.952], "birefringence": 0.283, "reflectance_below_the_gap": 0.08, "electronic_polarisability_Å3_per_formula_unit": 10.8, "static_permittivity_tensor": [[5.01, 0.13, 0.1], [0.13, 4.63, 0.63], [0.1, 0.63, 7.51]], "electronic_permittivity_tensor": [[3.03, 0.03, 0.04], [0.03, 2.81, 0.15], [0.04, 0.15, 3.78]], "born_charges_e": [{"site": "Ga", "mean": 2.98, "tensor": [[2.85, -0.28, -0.01], [0.15, 2.8, 0.15], [-0.79, 0.17, 3.28]]}, {"site": "P", "mean": 3.58, "tensor": [[3.35, 0.6, -0.17], [-0.26, 3.29, 0.2], [1.41, 0.09, 4.09]]}, {"site": "O1", "mean": -1.94, "tensor": [[-2.38, -1.04, -0.39], [-0.9, -1.67, -0.4], [-0.91, -0.65, -1.79]]}, {"site": "O2", "mean": -1.91, "tensor": [[-1.23, 0.11, -0.02], [0.28, -2.72, 0.73], [-0.22, 0.97, -1.78]]}, {"site": "O3", "mean": -1.97, "tensor": [[-2.22, 0.61, 0.71], [0.72, -1.39, -0.63], [0.7, -0.55, -2.31]]}, {"site": "Se", "mean": -0.72, "tensor": [[-0.37, 0, -0.12], [0, -0.32, -0.04], [-0.18, -0.05, -1.48]]}], "infrared_active_frequencies_cm-1": [69, 144, 193, 251, 264, 283, 320, 368, 439, 509, 583, 599, 1003, 1031, 1058], "permittivity_that_each_adds": [0.1, 0.25, 0.3, 0.29, 0.1, 0.23, 0.15, 0.19, 0.11, 0.02, 0.29, 0.05, 0.12, 0.15, 0.15], "other_optical_frequencies_cm-1": [], "highest_polar_longitudinal_frequency_cm-1": 1140}, "structure": {"cell": {"a": 4.867, "b": 5.015, "c": 5.562, "alpha": 112.66, "beta": 92.83, "gamma": 117.77}, "sites": [["Ga", "1a", 0, 0, 0], ["P", "1a", 0.7417, 0.4893, 0.2334], ["O", "1a", 0.4077, 0.2662, 0.2543], ["O", "1a", 0.7333, 0.7458, 0.1519], ["O", "1a", 0.8538, 0.2857, 0.0233], ["Se", "1a", 0.1256, 0.7389, 0.6113]], "relaxed_in": "r²SCAN", "starting_structure": "a calculated one from the Open Quantum Materials Database"}, "ground_state": {"method": "r²SCAN", "program": "dft", "energy_above_hull_meV_per_atom": 87, "magnetic_order": "none"}, "notes_on_the_results": {"notes": ["Of the 2.51 that the ions add to the mean permittivity, 0.30 comes from the vibration at 193 cm⁻¹ (kinetic energy 48% Ga, 27% Se and 23% O), 0.29 from that at 251 cm⁻¹ (34% Se, 33% O and 32% Ga) and 0.29 from that at 583 cm⁻¹ (47% O and 46% P). The lowest vibration that adds 0.1 or more is at 69 cm⁻¹ (61% Se, 18% O and 16% Ga), and adds 0.10. The polar vibrations' mean frequency, weighted by what each adds and taken over inverse squares, is 212 cm⁻¹.", "The lowest optical vibration's kinetic energy is 61% Se, 18% O and 16% Ga, and the highest one's 61% O and 39% P."]}, "run_times": {"this_property": ["r²SCAN DFPT Γ-point phonons, permittivity and Born charges with their ground state (6 atoms, 80 k-points, further k-points of its own for the field's response): 14 s on 16 vCPUs (AMD EPYC)."]}}